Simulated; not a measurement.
{"formula": "SrSb2O4", "space_group": "C2/m", "property": "large polarons", "method": {"name": "r²SCAN+rVV10, by Fröhlich's model and Feynman's solution of it, from the band masses, the Born charges and the vibrations at Γ, with the response to a field in r²SCAN", "program": "dft", "known_error": "In our tests on six simple semiconductors and halides, the electrons' coupling lay within 20% of the value that follows from measurements in five (listed by Devreese, arXiv:cond-mat/0004497) and was half of it in CuCl (whose measured phonon we took from memory), and holes, edges of d or f bands and compounds of Pb, Bi or Po weren't tested."}, "notes": ["Spin–orbit coupling is left out. Where an edge is made of the levels of Sb, other than s levels, it can change that carrier's mass severalfold, and the other values change with the mass.", "Masses are in electron masses, at the polar phonons' energy from each band edge, and α is the Fröhlich coupling. The model leaves out short-range forces, which can trap a carrier whatever its α.", "Here k is in the reciprocal vectors of the cell that is given.", "The remaining notes are on the crystal's structure and ground state.", "The gap in r²SCAN+rVV10 is typically 20 to 30% too narrow, by our tests."], "caution": "The crystal's structure or ground state is in some doubt; see the notes after the results.", "values": {"electron_frohlich_coupling": 2.86, "electron_polaron_binding_meV": 161, "electron_polaron_mass_m_e": null, "hole_frohlich_coupling": 3.93, "hole_polaron_binding_meV": 222, "hole_polaron_mass_m_e": 5.9, "mean_longitudinal_polar_phonon_meV": 55}, "structure": {"cell": {"a": 19.33, "b": 4.161, "c": 6.302, "beta": 97.08}, "sites": [["Sr", "4i", 0.2437, 0, 0.2526], ["Sb", "4i", 0.0947, 0, 0.8582], ["Sb", "4i", 0.413, 0, 0.7183], ["O", "4i", 0.0986, 0, 0.1835], ["O", "4i", 0.1937, 0, 0.8608], ["O", "4i", 0.3163, 0, 0.605], ["O", "4i", 0.4044, 0, 0.0376]], "relaxed_in": "r²SCAN+rVV10", "starting_structure": "a guess, made by putting other elements into another crystal's structure, and relaxing or resizing it with learned potentials"}, "ground_state": {"method": "r²SCAN+rVV10", "program": "dft", "energy_above_hull_meV_per_atom": 6, "magnetic_order": "none"}, "notes_on_the_results": {"notes": ["ε∞ is 4.03 and ε₀ is 15.8, and 1/ε∞ − 1/ε₀, as a mean over directions, is 0.168. The longitudinal polar modes that screen most lie between 33 and 89 meV.", "Electrons, at a point near k = (0.01, 0.43, −0.5): the conductivity mass is 1.2, and α uses ⟨√m⟩² = 1.1. Summed over the polar modes, α is 2.86, and with a mean phonon of 54 meV the length √(ħ/2mω) is 7.8 Å. The polaron is bound by 161 meV, and its mass is 2.4. With the band's anisotropy, the coupling adds to the polaron's mass, to first order, as α = 3.28 would in a round band. By direction and band, the masses run from about 0.73 to 3.8 or more, so one mass stands for them only roughly. Another valley at a point near k = (0.25, 0, 0.44), 0.05 eV further from the gap, is left out. By another interpolation of the bands, summed over the whole zone with any other valleys, the conductivity mass is about 1.4 instead, so the polaron's mass counts as no value.", "Holes, at the zone-boundary point k = (1, 0, 0): the conductivity mass is 1.7, and α uses ⟨√m⟩² = 2.2. Summed over the polar modes, α is 3.93, and with a mean phonon of 53 meV the length √(ħ/2mω) is 5.7 Å. The polaron is bound by 222 meV, and its mass is 5.9. With the band's anisotropy, the coupling adds to the polaron's mass, to first order, as α = 5.39 would in a round band. By direction and band, the masses run from about 0.76 to 9.0 or more, so one mass stands for them only roughly. So heavy a carrier, with so short a length, may really be a small polaron, which this model doesn't describe.", "Each band within 0.12 eV of an edge is calculated out to 0.4 Å⁻¹ from it, and interpolated smoothly between the calculated directions. The conductivity mass is from the carriers' mean squared speed in those bands, by Boltzmann's weights. Their kT is set to two fifths of the phonons' energy, so that a parabolic band's current would be carried at that energy.", "For the coupling and the range of masses, a band is taken as a parabola in each direction, which understates α and the polaron's mass where it flattens further out. Where it doesn't reach the phonons' energy, the parabola is fitted where it comes nearest to that, and is rough. In the coupling, a split-off band counts by its Boltzmann factor at 300 K, or is left out if it's over 0.04 eV away and flat in some direction. A polaron's mass is the conductivity mass times the factor that Feynman's whole solution gives for the ellipsoid that best fits its band.", "The remaining notes are on the crystal's structure and ground state.", "Learned potentials relaxed some other structures of this formula and put them higher, and DFT didn't calculate them, so one may still be lower."]}, "run_times": {"this_property": ["r²SCAN+rVV10 finite-difference Γ-point phonons with their ground state (14 atoms, 36 k-points): 2.6 min on 16 vCPUs (Intel Xeon).", "r²SCAN DFPT permittivity and Born charges with their ground state (14 atoms, 36 k-points, further k-points of its own for the field's response): 19 s on 16 vCPUs (AMD EPYC).", "r²SCAN+rVV10 single point with band energies, 2 runs (14 atoms, 36 k-points): 13 s (bands at 105 k-points) and 20 s (bands at 393 k-points) on 16 vCPUs (Intel Xeon).", "r²SCAN+rVV10 single point with band energies, 4 runs (14 atoms, 36 k-points): from 13 s (bands at 1 k-point) to 25 s (bands at 22 k-points) on 4 vCPUs (Intel Xeon), summing to 69 s.", "r²SCAN+rVV10 single point with band energies (14 atoms, 36 k-points, bands at 11 k-points): 20 s on 4 vCPUs (Intel Xeon).", "Together these used 61 vCPU-minutes."]}}